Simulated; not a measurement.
{"formula": "FeO", "space_group": "R-3m", "property": "the elastic constants, and the bulk, shear and Young's moduli", "method": {"name": "small strains, starting from the crystal as relaxed in LDA", "program": "our DFT code", "run_in": "LDA", "as_run": ["Our DFT code strained the relaxed crystal, in LDA."], "by_quantity": ["bulk modulus: LDA, Hill's mean"], "in_general": "The cell is strained slightly along each independent direction, its atoms are relaxed, and the elastic constants are read from the stresses, in the ground state's own method and magnetic order. The moduli are Hill's means for a dense polycrystal at 0 K. They say how a perfect crystal gives at first, and nothing of when it yields or breaks. Our DFT code, VASP or ABINIT gives the forces and stresses, and our own scripts fit the constants to them. Outside our DFT code they also relax the atoms, and they correct VASP's stress for its cutoff.", "caveats": ["The ground state's runs didn't search the filling of the open d or f shell, so a state of lower energy, perhaps with a gap, may have been missed.", "Real wüstite lacks some of its Fe. This is ideal FeO, starting from the slightly rhombohedral cell that was measured at 10 K."]}, "notes": ["Our DFT code strained the relaxed crystal, in LDA."], "structure": {"cell": {"a": 2.74, "c": 8.127}, "sites": [["Fe", "3a", 0, 0, 0], ["O", "3b", 0, 0, 0.5]], "relaxed_in": "LDA", "starting_structure": "a measured one from the Crystallography Open Database"}, "values": {"bulk_modulus_in_GPa": 218, "shear_modulus_in_GPa": 80, "Young's_modulus_in_GPa": 213}, "notes_on_the_results": {"notes": ["Elastic constants in GPa (atoms relaxed under strains of about 2%, x along a and y in the plane of a and b): C₁₁ = 291, C₁₂ = 121, C₁₃ = 197, C₃₃ = 460, C₄₄ = 84.8, C₁₄ = −33.1.", "A polycrystal, by Hill's mean: bulk modulus 218 GPa, shear modulus 79.7 GPa, Young's modulus 213 GPa, Poisson's ratio 0.34."]}, "run_times": {"this_calculation": ["Our DFT code, LDA relaxation in a fixed cell for the elastic constants, 5 runs (4 atoms, 27×27×27 k-mesh, spin-polarised, 1 step): 58 to 72 s each on 16 vCPUs (Intel Xeon), summing to 5.6 min."]}}